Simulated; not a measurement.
{"formula": "YNiGa", "space_group": "P-62m", "property": "orbital make-up of the electronic states", "method": {"name": "r²SCAN, with Löwdin's projections of the states", "program": "our DFT code", "known_error": "In our tests on 61 crystals, our DFT code and VASP agreed within 0.05 eV on a centre and 1 point on a share nine times in ten, but another choice of orbitals often changes a share by 10 to 60% of itself, and typically moves a centre by 0.1 eV, or by 0.3 for an early metal's d and 0.7 for a metal's p."}, "notes": ["Our DFT code projects the states on free atoms' orbitals, made orthogonal by Löwdin's method, and our own script averages over energy, so counts and shares are approximate.", "A shell's centre is the mean energy of the middle 80% of its filled states, over all its element's atoms, and its marks are the means around their 10% and 90% points. Its count includes its share of the bonds, so a formally empty shell has one too.", "Energies are from the Fermi level, and states are counted down to −12 eV, or −17 for Y 4d, Ga 4s and Ga 4p. A shell may have gaps between its marks, so its centre is a mean and needn't be a level. Weight in a distant band can pull a mark far out, and the centre too.", "Densities of states are of both spins, and are converged to about 5%, except beside narrow peaks and in dips. Those at the Fermi level are averaged over about 0.1 eV, so beside a steep edge they take in its tail.", "The rest of the states lies in shells that aren't named, such as most elements' outer s, or in no orbital, as between the atoms. Most metals' empty p shells aren't projected on, so their neighbours' counts and shares take in part of that weight.", "The d shell of Y is wide enough to take in part of the neighbours' states, so its weight in the filled states and at the Fermi level can be too high."], "caution": "The crystal's structure or ground state is in some doubt; see the notes after the results.", "values": {"filled_shells": {"Y 4d": {"electrons_per_atom": 2.2, "centre_eV": -2.3, "lower_mark_eV": -5.7, "upper_mark_eV": -0.3}, "Ni 3d": {"electrons_per_atom": 8.9, "centre_eV": -1.85, "lower_mark_eV": -2.7, "upper_mark_eV": -1.1}, "Ga 4s": {"electrons_per_atom": 1.2, "centre_eV": -6.55, "lower_mark_eV": -8.7, "upper_mark_eV": -2.8}, "Ga 4p": {"electrons_per_atom": 2.4, "centre_eV": -2.59, "lower_mark_eV": -5.9, "upper_mark_eV": -0.4}}, "states_at_the_fermi_level_per_eV_per_atom": 0.77, "mean_states_per_eV_per_atom_in_ranges_from_the_fermi_level": {"−1.5 to 0 eV": 0.77, "−0.3 to 0 eV": 0.7, "0 to 0.3 eV": 0.7, "0 to 1.5 eV": 0.46}, "shares_at_the_fermi_level_percent": {"Y 4d": 37, "Ga 4p": 30, "Ni 3d": 22, "Ga 4s": 1, "the rest": 10}, "states_at_the_fermi_level_per_eV_per_atom_of_its_element": {"Y 4d": 0.85, "Ni 3d": 0.52, "Ga 4s": 0.03, "Ga 4p": 0.69}}, "structure": {"cell": {"a": 6.985, "c": 3.762}, "sites": [["Y", "3f", 0.4142, 0, 0], ["Ni", "1a", 0, 0, 0], ["Ni", "2d", "1/3", "2/3", 0.5], ["Ga", "3g", 0.758, 0, 0.5]], "relaxed_in": "r²SCAN", "starting_structure": "a calculated one from the Open Quantum Materials Database"}, "ground_state": {"method": "r²SCAN", "program": "our DFT code", "energy_above_hull_meV_per_atom": 31, "magnetic_order": "none"}, "notes_on_the_results": {"notes": ["Within 1.5 eV of the Fermi level the density of states, per eV and atom and averaged over about 0.1 eV, is highest (1.94) at the lower end of that range. Within 1.5 eV of the Fermi level it is lowest (0.27) at +1.05 eV.", "The remaining notes are on the crystal's structure and ground state.", "The crystal lies 31 meV per atom above another structure of this formula, one from the Materials Project in space group Pnma."]}, "run_times": {"this_property": ["Our DFT code, r²SCAN single point with density of states (9 atoms, 360 k-points, 2,178-point k-mesh for the density of states): 31 s on 16 vCPUs (Intel Xeon)."]}}